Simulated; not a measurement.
{"formula": "CuInSiS4", "space_group": "I-4", "property": "Pockels effect", "method": {"name": "r²SCAN perturbation theory for χ⁽²⁾, the Raman tensors, the Born charges and the vibrations at Γ, in a clamped cell at 0 K and at low optical frequency", "program": "The DFT code, with our own scripts for combining those by Veithen, Gonze and Ghosez's formula", "known_error": "In our tests on ten bulk crystals with gaps over 1.5 eV in r²SCAN, a main entry was typically 16% from the measured one and 0.6 to 1.3 times it, but three or four times off against films of AlN and GaN, and other entries were rougher."}, "notes": ["r is in Voigt's notation, with x, y and z along a, b and c. Symmetry gives the entries that aren't listed, and all change sign in the inverted crystal.", "Each largest value is over all polarisations of the light and directions of the field. The field's sense, which isn't given, is the one that makes r positive, and its parts' signs follow that.", "A field E changes the refractive index n by −n³rE/2.", "Copper's filled 3d levels lie too high in r²SCAN, which often makes the gap far too narrow, so the electrons' response may be several times too large.", "The remaining notes are on the crystal's structure and ground state.", "r²SCAN puts Cu's and Ag's filled d levels too high, so such a compound's gap is typically 0.6 to 1.1 eV too narrow, and can close."], "structure": {"cell": {"a": 5.597, "c": 9.74}, "sites": [["Cu", "2a", 0, 0, 0], ["In", "2b", 0, 0, 0.5], ["Si", "2c", 0, 0.5, 0.25], ["S", "8g", 0.2167, 0.2547, 0.1375]], "relaxed_in": "r²SCAN", "starting_structure": "a calculated one, made by putting other elements into a structure from the Materials Project or the Crystallography Open Database and relaxing it with the learned potential PET-OMat"}, "values": {"largest_r_pm_per_V": 5.94, "largest_n3r_pm_per_V": 92.0, "largest_n3r_over_the_permittivity_along_the_field_pm_per_V": 10.3, "of_the_largest_r": {"light_polarised": "at θ = 54° from z and φ = 17° from x", "field": "at θ = 56° from z and φ = 12° from x", "electrons_part_pm_per_V": 5.08, "ions_part_pm_per_V": 0.85, "clamped_permittivity_along_the_field": 9.01, "vibrations_that_give_most": [{"frequency_cm-1": 85, "part_pm_per_V": 0.39, "kinetic_energy": "41% on Cu, 40% on S and 17% on In"}, {"frequency_cm-1": 128, "part_pm_per_V": 0.32, "kinetic_energy": "32% on S, 29% on In, 24% on Cu and 14% on Si"}, {"frequency_cm-1": 193, "part_pm_per_V": 0.25, "kinetic_energy": "52% on S, 30% on Cu and 15% on In"}]}, "r_pm_per_V": {"r51": -4.5, "r13": -4.2, "r63": -2.87, "r41": -2.54}, "electrons_parts_pm_per_V": {"r51": -4.49, "r13": -4.4, "r63": -1.11, "r41": -1.13}, "ions_parts_pm_per_V": {"r51": -0.01, "r13": 0.21, "r63": -1.76, "r41": -1.41}, "refractive_indices_for_light_polarised": {"across c": 2.502, "along c": 2.476}}, "ground_state": {"method": "r²SCAN", "program": "dft", "energy_above_hull_meV_per_atom": 0, "magnetic_order": "none"}, "notes_on_the_results": {"notes": ["The electrons' response keeps r²SCAN's own gap, which is about 1.8 eV on its k-mesh, though a mesh can miss the band edges. The cell is clamped, as above its acoustic resonances, so the part that a piezoelectric strain adds is left out.", "The product n³r is largest for about the same light and field as r.", "The ratio of n³r to the clamped permittivity along the field is largest for about the same light and field as r."]}, "run_times": {"this_property": ["r²SCAN DFPT Raman tensors and χ⁽²⁾ with their ground state (7 atoms, 4×4×4 k-mesh, 6×6×6 k-mesh for the density and further k-points of its own for the field's response): 73 s on 16 vCPUs (AMD EPYC).", "r²SCAN DFPT Γ-point phonons, permittivity and Born charges with their ground state (7 atoms, 5×5×5 k-mesh, further k-points of its own for the field's response): 25 s on 16 vCPUs (AMD EPYC).", "Together these used 26 vCPU-minutes."]}}